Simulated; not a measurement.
{"title": "On fluorinated anatase TiO₂(101), with 10.3 F per nm², one Ti atom takes 3 Cl in exchange for the surface's halide", "sort": "ligand exchange", "process": "A model of a step in thermal atomic layer etching. Materials and reagents are varied systematically, so this pair needn't be a known or workable etch.", "surface": "fluorinated anatase TiO₂(101), with 10.3 F per nm². The reacting atom is one of the top Ti atoms, chosen for its bonds to F. It starts with 4 O and 2 F as neighbours, of which 1 F is terminal.", "notation": "Each energy is that of its equation's right side less the left, so it's negative where energy is released. What isn't in square brackets is a gas.", "series": [{"series": "On fluorides and fluorinated surfaces, a metal atom takes 3 Cl in exchange for the surface's halide", "what_changes": "the surface", "here": "fluorinated anatase TiO₂(101), with 10.3 F per nm²"}, {"series": "On fluorinated anatase TiO₂(101), with 10.3 F per nm², one Ti atom takes 3 of an anionic ligand in exchange for the surface's halide", "what_changes": "the ligand", "here": "Cl"}, {"series": "On fluorinated anatase TiO₂(101), with 10.3 F per nm², one Ti atom takes one Cl after another", "what_changes": "their number", "here": 3}], "method": {"slab": "The slab was cut from the bulk crystal, with 4 corrugated layers, of which the lowest is held. Some of the top layer's O were each exchanged for two F, at places that were sought with the learned potential PET-MAD and ranked in r²SCAN+rVV10. Its back has the same ending, which is held too. For this record DFT relaxed all but the 42 held atoms of the slab's 156 (Ti₄₈O₈₄F₂₄), in a periodic cell of 11.33 by 10.25 Å at 90° (1.16 nm²) that is 35 Å high.", "dft": "Plane-wave PAW DFT in our DFT code, with a cutoff of 570 eV (around which the plane waves fade out), a 2×2 mesh of k-points shifted from Γ by 0.5 and 0.5 of a step, Gaussian smearing of 0.02 eV and a dipole correction. Each gas is one molecule in a box, at the same cutoff. Structures were converged on r²SCAN+rVV10's own forces, to 0.03 eV/Å unless a doubt says otherwise, by our optimiser, in which a learned potential only chooses the next point. Each energy is then a single point with a search for lower electronic states, magnetic ones included. The values in HSE06-D3(BJ), rev-vdW-DF2, RPBE and ωB97M-V are such single points on r²SCAN+rVV10's structures, and not those methods' own minima or saddles. RPBE has no dispersion term, so can put a state that dispersion binds, as it does a large adsorbed molecule, far too high.", "search": "Each changed surface was searched with the potential PET-MAD-S 1.6, learned from r²SCAN without spin, with D3(BJ) added, in 432 to 576 relaxations from random starts, short hot dynamics, ligands placed anew and hops of anions. Only forms in which every ligand is whole and bonded to the reacting atom, and no other metal atom has moved by over 1.6 Å, were counted. Those counts include a deeper search, from new starts and with more moves of anions, for the surface with 2 Cl on its Ti atom and 2 F fewer, the surface with 3 Cl on its Ti atom and 3 F fewer and the surface without its Ti atom and 4 F. The vacancy was also searched without the limit on moves, which found nothing over 0.1 eV below the given form. More starts were then made from these states' forms and their relatives' (with other ligands, or more or fewer, on this slab or a like one), and most were first relaxed and ranked with a second learned potential. Such a start led DFT to the given form of [the surface without its Ti atom and 4 F]. This record's counts and times leave out that ranking, and the starts that weren't kept. Molecules' shapes and spins were searched with the learned potential OrbMol-v2. DFT relaxed the lowest one or few of each, and its own lowest is given. A lower form may exist."}, "known_errors": ["This sort missed our check against the temperatures at which chlorosilanes and TiCl₄ begin to etch fluoride powders, which tests only an order. Over 17 cases, the energy of an atom's whole removal from one flat face in r²SCAN+rVV10 put 28 of 38 like pairs (74%) in the measured order, where the mark was 75% and chance gives 50%. Those cases rest on seven slabs, and no other ligand or sort of surface was tested.", "A search with twice the effort and another seed led DFT to a form of one of the changed surfaces over 0.1 eV lower in 11 of 46 repeated cases (by up to 1.33 eV). Those repeats were made without any deeper search. On halides, slabs with 1.5 to 2.1 times the atoms changed 12 cases' energies by 0.076 eV on average (2.1% of their mean size), and by at most 0.22. VASP, on the same structures and where it found the same total moments, changed 26 cases' energies by 0.035 eV on average (1.3% of their mean size), and by at most 0.18. A finer k-mesh changed 24 cases' energies by 0.007 eV on average (0.2% of their mean size), and by at most 0.08.", "With two or more ligands on the atom, one search alone can miss a far lower form. ", "Molecules and crystals passed our check of the changes between like cases, against measured or tabulated enthalpies, which include the vibrations that these energies lack. r²SCAN+rVV10's mean errors, with their shares of the enthalpies' mean size, were 0.17 eV (5%) for 19 sublimations of halides, 0.10 eV (9%) for 13 gaseous dimers and adducts, 0.31 eV (33%) for 9 gas reactions that each exchange two to four F for Cl (half of it from InF₃ alone) and 0.33 eV (35%) for 4 reactions that form gaseous acetylacetonates. In the first two groups its values mostly lie above the enthalpies. On r²SCAN+rVV10's structures the four shares were 4, 8, 50 and 52% in HSE06-D3(BJ); 11, 10, 39 and 46% in rev-vdW-DF2; 43, 42, 41 and 53% in RPBE; 4, 5, 35 and 24% in ωB97M-V.", "Energies are electronic ones, extrapolated to no smearing, with no zero-point, thermal or entropy terms and no spin–orbit coupling. They hold for this slab and coverage, and the slab's size wasn't varied for this case.", "These are differences between minima. No barrier was calculated, nor any decomposition of the ligands, and each gas is the one written molecule, though some would condense or form larger ones."], "values": [{"quantity": "energy to take up the last ligand from its acid", "definition": "[the surface with 2 Cl on its Ti atom and 2 F fewer] + HCl → [the surface with 3 Cl on its Ti atom and 3 F fewer] + HF", "eV": {"r²SCAN+rVV10": 1.53, "HSE06-D3(BJ)": 1.54, "rev-vdW-DF2": 1.34, "RPBE": 0.92, "ωB97M-V": 1.53}, "agreement": "The 4 methods with dispersion agree on the sign, and span 0.20 eV, or 13% of r²SCAN+rVV10's value. RPBE, without dispersion, has the same sign as r²SCAN+rVV10."}, {"quantity": "energy for the atom to leave with its ligands", "definition": "[the surface with 3 Cl on its Ti atom and 3 F fewer] → [the surface without its Ti atom and 4 F] + TiFCl₃", "eV": {"r²SCAN+rVV10": 2.07, "HSE06-D3(BJ)": 2.22, "rev-vdW-DF2": 1.61, "RPBE": 0.08, "ωB97M-V": 2.11}, "agreement": "The 4 methods with dispersion agree on the sign, and span 0.61 eV, or 29% of r²SCAN+rVV10's value. RPBE, without dispersion, has the same sign as r²SCAN+rVV10."}, {"quantity": "energy for the atom to leave as its plain halide", "definition": "[the starting surface] → [the surface without its Ti atom and 4 F] + TiF₄", "eV": {"r²SCAN+rVV10": 3.5, "HSE06-D3(BJ)": 3.53, "rev-vdW-DF2": 2.78, "RPBE": 1.11, "ωB97M-V": 3.47}, "agreement": "The 4 methods with dispersion agree on the sign, and span 0.75 eV, or 21% of r²SCAN+rVV10's value. RPBE, without dispersion, has the same sign as r²SCAN+rVV10."}, {"quantity": "energy of the whole removal from this site", "definition": "[the starting surface] + 3 HCl → [the surface without its Ti atom and 4 F] + TiFCl₃ + 3 HF", "eV": {"r²SCAN+rVV10": 4.18, "HSE06-D3(BJ)": 4.05, "rev-vdW-DF2": 3.48, "RPBE": 1.88, "ωB97M-V": 4.25}, "agreement": "The 4 methods with dispersion agree on the sign, and span 0.77 eV, or 18% of r²SCAN+rVV10's value. RPBE, without dispersion, has the same sign as r²SCAN+rVV10."}, {"quantity": "energy to take up the last ligand from another reagent", "definition": "[the surface with 2 Cl on its Ti atom and 2 F fewer] + SiCl₄ → [the surface with 3 Cl on its Ti atom and 3 F fewer] + SiFCl₃", "eV": {"r²SCAN+rVV10": 0.99, "HSE06-D3(BJ)": 1.1, "rev-vdW-DF2": 0.86, "RPBE": 0.46, "ωB97M-V": 1.01}, "agreement": "The 4 methods with dispersion agree on the sign, and span 0.24 eV, or 24% of r²SCAN+rVV10's value. RPBE, without dispersion, has the same sign as r²SCAN+rVV10."}, {"quantity": "energy of the whole removal from this site by that reagent", "definition": "[the starting surface] + 3 SiCl₄ → [the surface without its Ti atom and 4 F] + TiFCl₃ + 3 SiFCl₃", "eV": {"r²SCAN+rVV10": 2.55, "HSE06-D3(BJ)": 2.75, "rev-vdW-DF2": 2.04, "RPBE": 0.49, "ωB97M-V": 2.68}, "agreement": "The 4 methods with dispersion agree on the sign, and span 0.71 eV, or 28% of r²SCAN+rVV10's value. RPBE, without dispersion, has the same sign as r²SCAN+rVV10."}], "notes": ["In the search for the surface with 2 Cl on its Ti atom and 2 F fewer, the learned potential met a form 0.21 eV below its own lowest, in which a ligand was no longer bonded to the reacting atom, and which DFT didn't calculate. That form was passed over, so the state may be metastable.", "In the search for the surface with 3 Cl on its Ti atom and 3 F fewer, the learned potential met a form 1.48 eV below its own lowest, in which a ligand was no longer bonded to the reacting atom, and which DFT didn't calculate. That form was passed over, so the state may be metastable.", "With 3 Cl, 1 of the surface's own O has changed site. That state's energy includes this, on which the methods can differ much.", "With 3 Cl, the Ti atom has moved 3.9 Å from its site, and is already partly removed.", "Around the vacancy, 1 of the surface's own O has changed site. That state's energy includes this, on which the methods can differ much."], "states": {"about": "All of these are r²SCAN+rVV10's, unless a key names another method. An atom's number is its place in the cell, and a bonded neighbour is any atom within about 1.3 times the sum of the covalent radii. A slab's gap and edges are those of the whole thin slab at its k-points, surface states and underside included, so they aren't the material's own. Those points omit Γ, so they can overstate even the slab's gap, and serve only to compare states. Where a molecule has no bound empty level, its LUMO is a state of its box. The dipole is the whole cell's, and is positive where its positive end is on top. Numbers differ from state to state. Positions are those of the reacting atom, its ligands and their bonded neighbours, or of the atoms around a vacancy, with the vacuum along +z.", "each": [{"state": "the starting surface", "formula": "Ti₄₈O₈₄F₂₄", "bonded_neighbours_Å": {"Ti144": "F156 1.75, F150 1.99, O138 1.93, O137 1.93, O131 1.97, O118 2.07"}, "bonds_that_tie_it_to_the_surface_Å": {"Ti144": [1.93, 1.93, 1.97, 1.99, 2.07]}, "bader_charges_e": {"Ti144": 2.42}, "gap_eV": {"r²SCAN+rVV10": 2.98, "HSE06-D3(BJ)": 4.13}, "band_edges_from_the_vacuum_eV": {"r²SCAN+rVV10": {"highest_filled": -9.61, "lowest_empty": -6.63}, "HSE06-D3(BJ)": {"highest_filled": -10.48, "lowest_empty": -6.35}}, "dipole_e_Å": -0.02, "positions_Å": "O118 7.54 7.32 17.61; O131 7.54 4.38 18.50; O137 9.43 5.88 19.04; O138 5.65 5.88 19.03; Ti144 7.54 6.17 19.33; F150 7.54 8.07 19.91; F156 7.54 5.75 21.02"}, {"state": "the surface with 2 Cl on its Ti atom and 2 F fewer", "formula": "Ti₄₈O₈₄Cl₂F₂₂", "bonded_neighbours_Å": {"Ti144": "O138 1.93, O137 1.93, O131 1.96, O118 2.13, Cl156 2.20, Cl155 2.40"}, "bonds_that_tie_it_to_the_surface_Å": {"Ti144": [1.93, 1.93, 1.96, 2.13]}, "ligands'_bonds_to_metal_atoms_Å": ["Cl: Cl155–Ti124 2.43, Cl155–Ti144 2.40", "Cl: Cl156–Ti144 2.20"], "rise_from_its_starting_place_Å": 0.08, "bader_charges_e": {"Ti144": 2.26, "Cl155": -0.58, "Cl156": -0.46, "sum over the ligands": -1.04}, "gap_eV": {"r²SCAN+rVV10": 2.54, "HSE06-D3(BJ)": 3.48}, "dipole_e_Å": 0.06}, {"state": "the surface with 3 Cl on its Ti atom and 3 F fewer", "formula": "Ti₄₈O₈₄Cl₃F₂₁", "other_starts_relaxed_by_dft_lie_higher_by_eV": [0.06, 0.19, 0.35, 0.45, 0.57, 0.58], "bonded_neighbours_Å": {"Ti144": "O130 1.79, F147 1.91, Cl155 2.18, Cl154 2.28, Cl156 2.50"}, "bonds_that_tie_it_to_the_surface_Å": {"Ti144": [1.79, 1.91]}, "ligands'_bonds_to_metal_atoms_Å": ["Cl: Cl154–Ti124 2.79, Cl154–Ti144 2.28", "Cl: Cl155–Ti144 2.18", "Cl: Cl156–Ti140 2.45, Cl156–Ti144 2.50"], "rise_from_its_starting_place_Å": 1.95, "bader_charges_e": {"Ti144": 2.21, "Cl154": -0.56, "Cl155": -0.47, "Cl156": -0.6, "sum over the ligands": -1.63}, "gap_eV": {"r²SCAN+rVV10": 2.82, "HSE06-D3(BJ)": 3.87}, "band_edges_from_the_vacuum_eV": {"r²SCAN+rVV10": {"highest_filled": -8.74, "lowest_empty": -5.91}, "HSE06-D3(BJ)": {"highest_filled": -9.41, "lowest_empty": -5.54}}, "dipole_e_Å": 0.45, "positions_Å": "Ti124 7.54 9.10 18.18; O130 3.92 8.20 19.91; Ti140 3.89 6.22 19.14; Ti144 5.06 8.43 21.28; F147 5.39 10.28 20.90; Cl154 7.23 7.99 20.72; Cl155 4.41 8.81 23.32; Cl156 4.45 6.03 21.53"}, {"state": "HCl", "formula": "HCl", "bonded_neighbours_Å": {"H1": "Cl2 1.28"}, "bader_charges_e": {"H1": 0.29, "Cl2": -0.29}}, {"state": "HF", "formula": "HF", "bonded_neighbours_Å": {"H1": "F2 0.92"}, "bader_charges_e": {"H1": 0.72, "F2": -0.72}}, {"state": "the surface without its Ti atom and 4 F", "formula": "Ti₄₇O₈₄F₂₀", "other_starts_relaxed_by_dft_lie_higher_by_eV": [0.09, 0.11, 0.27], "bonded_neighbours_Å": {"F151": "Ti123 1.98, Ti141 2.00", "O138": "Ti121 1.79, Ti140 1.85", "O118": "Ti124 1.79, Ti108 1.86", "O131": "Ti123 1.77, Ti121 1.84", "Ti123": "O131 1.77, O111 1.88, O115 1.97, O130 2.08, F151 1.98, F147 1.98", "Ti124": "O114 1.78, O118 1.79, O129 1.93, O127 1.93, O135 2.14", "Ti140": "O120 1.80, O137 1.84, O138 1.85, O134 1.94, O128 2.07", "Ti141": "F148 1.76, F151 2.00, F144 2.04, O134 1.86, O130 1.89, O117 2.06"}, "gap_eV": {"r²SCAN+rVV10": 2.94, "HSE06-D3(BJ)": 4.1}, "dipole_e_Å": 0.5, "positions_Å": "O118 18.85 7.41 17.59; Ti123 9.31 3.95 18.30; Ti124 18.87 9.12 18.12; O131 7.54 3.99 18.49; O138 16.89 5.73 19.19; Ti140 15.12 6.24 19.05; Ti141 11.41 6.06 19.31; F151 9.44 5.80 19.01"}, {"state": "TiFCl₃", "formula": "TiCl₃F", "bonded_neighbours_Å": {"Ti1": "F2 1.74, Cl4 2.18, Cl3 2.18, Cl5 2.18"}, "bader_charges_e": {"Ti1": 2.13, "F2": -0.59, "Cl3": -0.51, "Cl4": -0.51, "Cl5": -0.51}, "homo_lumo_gap_eV": {"r²SCAN+rVV10": 4.17, "HSE06-D3(BJ)": 5.21}, "positions_Å": "Ti1 7.91 7.94 7.95; F2 7.66 6.44 8.79; Cl3 8.05 9.56 9.40; Cl4 6.22 8.29 6.61; Cl5 9.75 7.82 6.80"}, {"state": "TiF₄", "formula": "TiF₄", "bonded_neighbours_Å": {"Ti1": "F4 1.75, F5 1.75, F3 1.75, F2 1.75"}, "bader_charges_e": {"Ti1": 2.42, "F5": -0.61}}, {"state": "SiCl₄", "formula": "SiCl₄", "bonded_neighbours_Å": {"Si1": "Cl3 2.02, Cl2 2.02, Cl5 2.02, Cl4 2.02"}, "bader_charges_e": {"Si1": 3.03, "Cl5": -0.76}}, {"state": "SiFCl₃", "formula": "SiCl₃F", "bonded_neighbours_Å": {"Si1": "F2 1.57, Cl3 2.01, Cl4 2.01, Cl5 2.01"}, "bader_charges_e": {"Si1": 3.14, "F2": -0.86, "Cl5": -0.76}}]}, "run_times": ["r²SCAN+rVV10 relaxation in our DFT code, with the learned potential PET-MAD choosing the steps, 17 runs (151 to 156 atoms): 120 to 807 s each on 16 vCPUs (AMD EPYC, AMD EPYC 9755, Intel Xeon).", "r²SCAN+rVV10 single point in our DFT code, with a search for lower electronic states, 17 runs (151 to 156 atoms): 358 to 902 s each on 16 vCPUs (AMD EPYC, AMD EPYC 9755, Intel Xeon).", "search for low forms with the learned potential PET-MAD and D3(BJ), 9 runs (151 to 156 atoms): 1,284 to 4,869 s each on 16 vCPUs (AMD EPYC, Intel Xeon).", "search for low forms with the learned potential PET-MAD and D3(BJ) (156 atoms): 3,564 s on 32 vCPUs (AMD EPYC).", "rev-vdW-DF2 single point in our DFT code, with a search for lower electronic states, 5 runs (151 to 156 atoms): 221 to 424 s each on 16 vCPUs (AMD EPYC, AMD EPYC 9755, Intel Xeon).", "RPBE single point in our DFT code, with a search for lower electronic states, 5 runs (151 to 156 atoms): 250 to 353 s each on 16 vCPUs (AMD EPYC, AMD EPYC 9755, Intel Xeon).", "HSE06-D3(BJ) single point in our DFT code, with a search for lower electronic states, 2 runs (156 atoms): 44 to 48 s each on one H200.", "ωB97M-V single point in our DFT code, with a search for lower electronic states, 2 runs (156 atoms): 125 to 144 s each on one H200.", "HSE06-D3(BJ) single point in our DFT code, with a search for lower electronic states (156 atoms): 2,256 s on 32 vCPUs (AMD EPYC 9755).", "ωB97M-V single point in our DFT code, with a search for lower electronic states (156 atoms): 7,354 s on 32 vCPUs (Intel Xeon).", "search for a molecule's low forms with the learned potential OrbMol-v2, 6 runs (2 to 5 atoms): 9 to 18 s each on 8 vCPUs (AMD EPYC, Intel Xeon).", "r²SCAN+rVV10 relaxation of a molecule in our DFT code, with the learned potential OrbMol-v2 choosing the steps, 6 runs (2 to 5 atoms): 12 to 35 s each on 16 vCPUs (AMD EPYC).", "r²SCAN+rVV10 single point of a molecule in our DFT code, with a search for lower electronic states, 6 runs (2 to 5 atoms): 31 to 60 s each on 8 vCPUs (AMD EPYC).", "rev-vdW-DF2 single point of a molecule in our DFT code, with a search for lower electronic states, 6 runs (2 to 5 atoms): 18 to 32 s each on 8 vCPUs (AMD EPYC).", "RPBE single point of a molecule in our DFT code, with a search for lower electronic states, 6 runs (2 to 5 atoms): 9 to 19 s each on 8 vCPUs (AMD EPYC).", "HSE06-D3(BJ) single point of a molecule in our DFT code, with a search for lower electronic states, 4 runs (2 to 5 atoms): 17 to 28 s each on 8 vCPUs (AMD EPYC).", "ωB97M-V single point of a molecule in our DFT code, with a search for lower electronic states, 4 runs (2 to 5 atoms): 60 to 99 s each on 8 vCPUs (AMD EPYC).", "HSE06-D3(BJ) single point in our DFT code, with a search for lower electronic states, 2 runs (151 atoms): 55 s each on one H100.", "ωB97M-V single point in our DFT code, with a search for lower electronic states, 2 runs (151 atoms): 136 to 137 s each on one H100.", "HSE06-D3(BJ) single point of a molecule in our DFT code, with a search for lower electronic states, 2 runs (5 atoms): 11 to 14 s each on one H200.", "ωB97M-V single point of a molecule in our DFT code, with a search for lower electronic states, 2 runs (5 atoms): 10 to 13 s each on one H200."]}